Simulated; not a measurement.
{"formula": "CaPd6Ga12", "space_group": "R-3m", "property": "electric field gradients and quadrupole couplings", "method": {"name": "r²SCAN", "program": "our DFT code", "known_error": "In our tests on 74 crystals, 83 quadrupole couplings of various elements lay typically 10% from the measured ones, and within 25% four times in five, though small ones can be far off."}, "notes": ["The gradients are for atoms at rest. Vzz is the tensor's principal value of largest size. A coupling is the size of eQVzz/h, for the isotope's tabulated quadrupole moment Q (Stone, IAEA, INDC(NDS)-0833, 2021). A site's number counts its element's sites in the structure's order.", "The gradient at Pd is what is left of large parts that cancel. In our repeats of gradients over 0.3 × 10²¹ V/m² that passed our other checks, our DFT code's and VASP's sizes differed by over a quarter at 3 of 36 sites of Pd and 12 of 55 of Pt."], "caution": "Some of these results are doubtful; see the notes after them.", "structure": {"cell": {"a": 11.259, "c": 8.846}, "sites": [["Ca", "3a", 0, 0, 0], ["Pd", "18h", 0.1419, 0.8581, 0.5693], ["Ga", "18g", 0.3893, 0, 0.5], ["Ga", "18h", 0.0838, 0.9162, 0.3109]], "relaxed_in": "r²SCAN", "starting_structure": "a calculated one from the Alexandria database"}, "values": {"sites": {"Ca": {"Vzz_1e21_V_per_m2": -2.29, "asymmetry": 0.0, "isotope": "43Ca", "quadrupole_coupling_size_MHz": 2.26, "highest_NQR_line_MHz": 0.485}, "Pd": {"Vzz_1e21_V_per_m2": 1.05, "asymmetry": 0.99, "isotope": "105Pd", "quadrupole_coupling_size_MHz": 16.7, "highest_NQR_line_MHz": 4.43}, "Ga1": {"Vzz_1e21_V_per_m2": -7.17, "asymmetry": 0.37, "Vzz_axis": "at right angles to c (towards a neighbouring Ga)", "isotope": "69Ga", "quadrupole_coupling_size_MHz": 29.7, "highest_NQR_line_MHz": 15.2}, "Ga2": {"Vzz_1e21_V_per_m2": 4.97, "asymmetry": 0.44, "Vzz_axis": "at right angles to c", "isotope": "69Ga", "quadrupole_coupling_size_MHz": 20.5, "highest_NQR_line_MHz": 10.6}}}, "ground_state": {"method": "r²SCAN", "program": "our DFT code", "energy_above_hull_meV_per_atom": 51, "magnetic_order": "none"}, "notes_on_the_results": {"notes": ["By Löwdin's projections, Ga1's p orbital along the axis of Vzz holds 0.78 electrons, and the two across it 0.67 each on average; Ga2's p orbital along the axis of Vzz holds 0.62 electrons, and the two across it 0.75 each on average. These counts move charge from anions to cations, so they compare only between sites with like neighbours, and to about 0.03 electron. In our tests an imbalance of under 0.2 electron followed the gradient poorly.", "At Ca and Pd, a coarser mesh of k-points may change the gradient by up to a quarter, or by 0.04 × 10²¹ V/m² where it is small.", "Where the asymmetry is near 1, Vzz's sign and axis say little."]}, "run_times": {"this_property": ["Our DFT code, r²SCAN single point with electric field gradients, 2 runs (19 atoms): 25 s (7×7×7 k-mesh) and 34 s (9×9×9 k-mesh) on 16 vCPUs (Intel Xeon).", "Our DFT code, r²SCAN single point (19 atoms, 7×7×7 k-mesh): 31 s on 16 vCPUs (Intel Xeon).", "Together these used 24 vCPU-minutes."]}}